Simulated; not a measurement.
{"title": "Selective deposition: a molecule's loss from a full layer of Hacac [acetylacetone (enol)] on amorphous Al₂O₃ with 7.2 OH per nm², by heat", "notation": "A star marks what is bound to the surface. Where an atom or a bond is called the face's, it may be the layer's.", "scope": "Only a few sorts of loss were searched, and “the by-product” is whatever leaves the layer. The molecule's going back as it came isn't among them. A step that takes a proton of the face's was tried only for a molecule with one nearby. No other isomer of what leaves was searched.", "series": [{"series": "Selective deposition: a molecule's loss from a layer of Hacac [acetylacetone (enol)] on each surface, by heat", "what_changes": "the surface"}, {"series": "Selective deposition: a molecule's loss from a layer of each inhibitor on amorphous Al₂O₃ with 7.2 OH per nm², by heat", "what_changes": "the inhibitor"}], "method": {"slab": "The slab was cut from a glass that the learned potential PET-MAD-S 1.6 quenched from the melt, and that r²SCAN+rVV10 relaxed to zero stress. Its lower part is held, and carries three split water molecules. That potential placed the water, and annealed the slab, and r²SCAN+rVV10 then chose among several forms. It carries a layer of C₅H₇O₂ from Hacac, held by O–Al bonds, in place of some of the face's OH (Hacac + OH* → C₅H₇O₂* + H₂O), with 4 in the cell, or 3.6 per nm². Learned potentials proposed that packing, and it's full by our own criterion. For each sort of loss up to three molecules were tried, from the half that the potential finds better held (or the nearest pairs, for a disulfide), and the easiest is given. A weaker one may go sooner, and the last ones later. For this record DFT relaxed all but the 52 held atoms of the slab's 159 (Al₃₆C₂₀H₃₈O₆₅), in a periodic cell of 10.36 by 10.70 Å at 90° (1.11 nm²) that is 30 Å high.", "dft": "Plane-wave PAW DFT, with a cutoff of 540 eV (around which the plane waves fade out), the Γ point alone, Gaussian smearing of 0.01 eV and a dipole correction. Each gas is one molecule in a box, at the same cutoff. Structures were converged on r²SCAN+rVV10's own forces, to 0.03 eV/Å unless a doubt says otherwise, by our optimiser, in which a learned potential only chooses the next point. Each energy is then a single point with a search for lower electronic states, magnetic ones included. The values in HSE06-D3(BJ), optB88-vdW, rev-vdW-DF2 and ωB97M-V are such single points on r²SCAN+rVV10's structures, and not those methods' own minima or saddles.", "search_for_reactions": "The sorts of reaction were chosen by rule, from the molecule's groups and the face's sites. Each was searched with the potential PET-MAD (PET-MAD-S 1.6, learned from r²SCAN without spin), with D3(BJ) added, from many conformers at a few sites of each kind, by climbing from half-made bonds and by driving them. DFT followed the likeliest paths of the likeliest sorts, going by their tops and by how firmly their products are held. A product is its own path's, and a lower one may lie at another site. A saddle has a negative curvature in DFT, and was followed down on both sides. No barrier was searched for between the layer and a path's own start. A lower path, or another reaction altogether, may exist.", "states": "All of these are r²SCAN+rVV10's, unless a key names another method. An atom's number is its place in the cell, and a bonded neighbour is any atom within about 1.3 times the sum of the covalent radii, which at a saddle can be a mere contact. Energies count from the surface before the step, with any arriving gas far away. An imaginary wavenumber is from DFT's curvature along a direction that the optimiser's model gave, so its size is a lower limit. A slab's gap and edges are those of the whole thin slab at its k-points, surface states and underside included, so they aren't the material's own. Where a molecule has no bound empty level, its LUMO is a state of its box. The dipole is the whole cell's, and is positive where its positive end is on top. Lists of vibrations hold the other atoms still, and so can give a smaller imaginary one. Positions are those of the molecule and the atoms that hold it, with the vacuum along +z."}, "known_errors": ["This method's transition states missed our check against measurements: r²SCAN+rVV10 put 18 of 19, mostly of small molecules on silicon and metals, lower against the gas than experiments do, and was off by 0.38 eV on average (76% of their mean size, or 3.7 decades in a rate at 250 °C), and rev-vdW-DF2 by 0.30 eV (59%). A second check judged r²SCAN+rVV10's mean errors by pass marks that we fixed beforehand. Its measurements are mostly of small molecules, and its desorptions mostly of weakly bound ones, near 200 K. The 55 free-energy barriers to desorption from metals were 22% off, mostly too high, which passes, but is no better than guessing one value for all (rev-vdW-DF2 was 30% off, mostly too low, and misses). Without Au and Ag r²SCAN+rVV10's error is 32%, which would miss. The 31 on bare oxides and graphite were 18% off, which passes (rev-vdW-DF2 was 29% off, and misses). The 20 prefactors of desorption were 1.5 decades off, mostly too high, which only just passes, but is no better than guessing one value for all. The 16 free-energy barriers to a first reaction on metals were 26% off, mostly too low, which misses (rev-vdW-DF2 was 26% off, mostly too low, and misses). The 14 free-energy barriers to a layer's decomposition on metals were 51% off, mostly too high, which misses, and is no better than guessing one value for all (rev-vdW-DF2 was 50% off, and misses). The worst was four times too high, in a perfect layer that left its fragments no free site, and 3 more layers gave no value. The 10 chances that a precursor reacts at a collision were 4.2 decades off, too high in 8, which misses, and is no better than guessing one value for all (rev-vdW-DF2 was 4.0 decades off, too high in 8, and misses). About half of those references are our estimates from the dose that saturates a face, whereas the calculation is for its best site. The 12 chances that H₂ or CH₄ reacts at a collision with a metal were 1.6 decades off, too high in 12, which passes (rev-vdW-DF2 was 1.0 decades off, too high in 10, and passes). The 43 full layers' densities were 27% off, which misses. On metals the outcome was right for 42 of 43 molecules that react on heating, and 18 of 27 that leave whole, which misses. Another 5 of its slowest cases hadn't ended. No rate was checked for a precursor of Mo, Ru or Hf, on a native oxide, or for any precursor on a layer.", "Outside the rates, energies are electronic ones, extrapolated to no smearing, with no zero-point, thermal or entropy terms and no spin–orbit coupling. They hold for this slab and coverage, and the slab's size wasn't varied for this case.", "The layer is one small, perfect patch, and its neighbours' rearranging adds noise to every energy. A molecule beside a gap, a step or an earlier loss may go much sooner. One that has made further bonds to the face or to its neighbours, which this layer leaves out, may go much later.", "These are calculated steps on ideal slabs, and no forecast of whether or where a film grows, even where the methods agree. A rule that we built on such steps called 22 of 50 published cases of selective deposition rightly (44%), where always saying “no selectivity” gets 25.", "The Al₂O₃ slab isn't in its lowest form. The values here count from the slab as it was prepared, unless they say otherwise."], "doubts": ["This is one patch of 1.1 nm² of one glass, whose sites differ from each other and from other patches'.", "Some of these results are doubtful; see the notes after them."], "reactions": [{"sort": "leaving with a proton of the face's", "equation": "C₅H₇O₂* + H* → Hacac", "reacting_bonds": {"where_the_path's_search_began": "with the proton of an OH bonded to two Al, for the second molecule that was tried", "bonds_to_form": ["H102–O110"], "bonds_to_break": ["O78–H102"], "bonds_free_to_break_or_stay": ["O106–Al74", "O110–Al74"]}, "outcome": "One saddle was found on the path.", "values": [{"quantity": "energy of the highest saddle, from the surface before it", "eV": {"r²SCAN+rVV10": 1.15, "HSE06-D3(BJ)": 1.09, "optB88-vdW": 1.21, "rev-vdW-DF2": 1.21, "ωB97M-V": 1.21}, "agreement": "The slab's 5 methods with dispersion agree on the sign, and span 0.12 eV, or 10% of r²SCAN+rVV10's value."}, {"quantity": "reaction energy with all the products on the surface, from the surface before it", "eV": {"r²SCAN+rVV10": 0.52, "HSE06-D3(BJ)": 0.44, "optB88-vdW": 0.58, "rev-vdW-DF2": 0.6, "ωB97M-V": 0.52}, "agreement": "The slab's 5 methods with dispersion agree on the sign, and span 0.16 eV, or 31% of r²SCAN+rVV10's value."}, {"quantity": "reaction energy with the by-product in the gas, from the surface before it", "eV": {"r²SCAN+rVV10": 1.17, "HSE06-D3(BJ)": 0.94, "optB88-vdW": 1.34, "rev-vdW-DF2": 1.03, "ωB97M-V": 1.32}, "agreement": "The slab's 5 methods with dispersion agree on the sign, and span 0.40 eV, or 34% of r²SCAN+rVV10's value."}, {"quantity": "desorption energy of the by-product, which includes the surface's relaxation afterwards, with no barrier searched for", "eV": {"r²SCAN+rVV10": 0.65, "HSE06-D3(BJ)": 0.5, "optB88-vdW": 0.76, "rev-vdW-DF2": 0.43, "ωB97M-V": 0.8}, "agreement": "The slab's 5 methods with dispersion agree on the sign, and span 0.37 eV, or 57% of r²SCAN+rVV10's value."}], "states": [{"state": "the path's start", "is": "a minimum", "energy_eV": 0.29, "lengths_Å": {"H102–O110": 2.88, "O78–H102": 1.05, "O106–Al74": 3.97, "O110–Al74": 1.76}, "other_bonds_since_the_reactants": "Al74–O78 formed"}, {"state": "the saddle", "is": "a saddle", "energy_eV": 1.15, "lengths_Å": {"H102–O110": 1.23, "O78–H102": 1.2, "O106–Al74": 4.6, "O110–Al74": 2.29}, "angles_deg": {"O78–H102–O110": 146, "Al74–O110–H102": 69}, "imaginary_wavenumber_per_cm": 766, "bonded_neighbours_Å": {"Al74": "O89 1.77, O76 1.80, O99 1.80, O67 1.93, O78 2.04, O110 2.29", "O78": "H102 1.20, Al54 1.80, Al63 1.81, Al74 2.04", "H102": "O78 1.20, O110 1.23", "O106": "C105 1.25", "O110": "H102 1.23, C108 1.30, Al74 2.29"}, "bader_charges_e": {"Al74": 2.59, "O78": -1.62, "H102": 0.64, "O106": -1.25, "O110": -1.29}, "gap_eV": {"r²SCAN+rVV10": 2.36, "HSE06-D3(BJ)": 3.41}, "dipole_e_Å": 0.5, "other_bonds_since_the_reactants": "O67–Al74 formed, and Al54–O67 parted"}, {"state": "the path's end", "is": "a minimum", "energy_eV": 0.52, "lengths_Å": {"H102–O110": 1.03, "O78–H102": 2.88, "O106–Al74": 4.55, "O110–Al74": 2.78}, "bonded_neighbours_Å": {"Al74": "O89 1.78, O76 1.81, O99 1.83, O78 1.87, O67 1.91", "O78": "Al54 1.73, Al63 1.76, Al74 1.87", "H102": "O110 1.03", "O106": "C105 1.26", "O110": "H102 1.03, C108 1.32"}, "bader_charges_e": {"Al74": 2.59, "O78": -1.72, "H102": 0.64, "O106": -1.22, "O110": -1.22}, "gap_eV": {"r²SCAN+rVV10": 2.51, "HSE06-D3(BJ)": 3.49}, "dipole_e_Å": 0.62, "other_bonds_since_the_reactants": "O67–Al74 and Al74–O78 formed, and Al54–O67 parted"}, {"state": "the surface after the step", "is": "a minimum", "bonded_neighbours_Å": {"Al74": "O89 1.77, O76 1.81, O99 1.82, O78 1.86, O67 1.88", "O78": "Al54 1.74, Al63 1.76, Al74 1.86"}, "bader_charges_e": {"Al74": 2.58, "O78": -1.72}, "gap_eV": {"r²SCAN+rVV10": 3.15, "HSE06-D3(BJ)": 3.98}, "band_edges_from_the_vacuum_eV": {"r²SCAN+rVV10": {"highest_filled": -4.95, "lowest_empty": -1.8}, "HSE06-D3(BJ)": {"highest_filled": -5.38, "lowest_empty": -1.4}}, "dipole_e_Å": 0.79, "other_bonds_since_the_reactants": "O67–Al74 and Al74–O78 formed, and Al54–O67 parted"}, {"state": "the leaving gas", "is": "a molecule of C₅H₈O₂", "lengths_Å": {"H102–O110": 1.03}, "bonded_neighbours_Å": {"H102": "O110 1.03", "O106": "C105 1.25", "O110": "H102 1.03, C108 1.31"}, "bader_charges_e": {"H102": 0.64, "O106": -1.2, "O110": -1.2}, "homo_lumo_gap_eV": {"r²SCAN+rVV10": 4.08, "HSE06-D3(BJ)": 4.96}}], "vibrations_at_its_top": {"method": "r²SCAN+rVV10, harmonic, with imaginary wavenumbers written as negative", "moving_atoms": "C5H9O3", "zero_point_energy_less_the_reactants_eV": -0.16, "wavenumbers_per_cm": [3177, 3125, 3115, 3083, 3082, 3041, 3014, 2994, 1639, 1615, 1558, 1495, 1470, 1457, 1453, 1448, 1377, 1360, 1346, 1261, 1209, 1202, 1053, 1041, 1039, 1029, 952, 937, 783, 772, 711, 675, 642, 614, 554, 518, 428, 416, 377, 265, 256, 212, 200, 177, 166, 142, 125, 110, 93, 75, -713]}, "positions_Å": {"the saddle": "Al54 9.83 4.55 13.89; Al63 10.72 1.23 13.69; O67 7.62 2.86 13.42; Al74 8.60 2.53 15.05; O76 9.13 0.84 14.70; O78 10.46 2.92 14.30; O89 8.66 4.27 15.34; O99 7.42 1.73 16.15; H102 10.73 2.77 15.46; C104 14.62 2.33 17.54; C105 13.18 2.12 17.16; O106 12.91 1.38 16.19; C107 12.19 2.77 17.96; C108 10.84 2.80 17.69; C109 9.85 3.24 18.72; O110 10.31 2.42 16.57; H111 15.01 3.14 16.91; H112 15.18 1.41 17.37; H113 14.72 2.62 18.59; H114 12.52 3.20 18.89; H115 9.24 2.38 19.00; H116 10.33 3.65 19.61; H117 9.17 3.98 18.28", "the surface after the step": "Al54 9.89 4.54 13.88; Al63 10.74 1.24 13.74; O67 7.58 2.86 13.37; Al74 8.65 2.56 14.89; O76 9.18 0.83 14.86; O78 10.34 2.89 14.19; O89 8.70 4.27 15.35; O99 7.42 1.89 16.06"}}], "rates": {"about": "Rates are by transition-state theory, from each named method's energies on r²SCAN+rVV10's structures, with a value for each temperature. The spread is the range of the methods' logarithms. rev-vdW-DF2 and optB88-vdW are close kin, so their agreement shows little. Gases are ideal, with their translation, rigid rotation, symmetry number and spin. Calculated vibrations are r²SCAN+rVV10's harmonic ones, of the whole molecule and of the surface's light atoms that it engages. A small imaginary one counts as real, and any under 50 cm⁻¹ is raised to that. Every site is taken to cover 0.2 nm², to match the calculated one, to ignore its neighbours and to trap each molecule that strikes it while it's empty. Desorption follows from that by detailed balance. “At once” marks a constant over kT/h, about 10¹³ s⁻¹, where this theory fails and no spread is given. A reaction's rate is how fast an unreacted site is converted for good, if that were its only reaction. A layer's group that leaves as a molecule counts as lost only once it's in the gas. Tunnelling, other conformers and a weakly bound molecule's free gliding are left out, so the spread isn't the whole error. These are single steps on an ideal face, and not rates of growth.", "celsius": [150, 250, 350, 450], "reactions": [{"equation": "C₅H₇O₂* + H* → Hacac", "vibrations": "calculated", "over_its_transition_state": {"log10_prefactor_per_second_at_250_C": 13.3, "arrhenius_activation_energy_eV_at_250_C": {"r²SCAN+rVV10": 1.03, "rev-vdW-DF2": 1.09, "optB88-vdW": 1.09, "HSE06-D3(BJ)": 0.96, "ωB97M-V": 1.09}, "log10_rate_constant_per_second": {"r²SCAN+rVV10": [1.0, 3.4, 5.0, 6.1], "rev-vdW-DF2": [0.4, 2.9, 4.6, 5.8], "optB88-vdW": [0.4, 2.8, 4.5, 5.7], "HSE06-D3(BJ)": [1.9, 4.0, 5.5, 6.6], "ωB97M-V": [0.4, 2.9, 4.5, 5.8], "spread": [1.5, 1.2, 1.0, 0.9]}}, "log10_reverse_rate_constant_per_second": {"r²SCAN+rVV10": [6.4, 7.6, 8.4, 9.0], "rev-vdW-DF2": [6.6, 7.8, 8.5, 9.1], "optB88-vdW": [6.4, 7.5, 8.4, 8.9], "HSE06-D3(BJ)": [6.2, 7.4, 8.3, 8.9], "ωB97M-V": [5.7, 7.0, 7.9, 8.6], "spread": [0.9, 0.8, 0.6, 0.5]}, "desorption_of_its_by_product": {"log10_rate_constant_per_second": {"r²SCAN+rVV10": [12.1, "at once", "at once", "at once"], "rev-vdW-DF2": ["at once", "at once", "at once", "at once"], "optB88-vdW": [10.8, 12.3, "at once", "at once"], "HSE06-D3(BJ)": ["at once", "at once", "at once", "at once"], "ωB97M-V": [10.3, 11.9, 13.0, "at once"]}}, "log10_rate_per_site_per_second": {"r²SCAN+rVV10": [1.0, 3.4, 5.0, 6.1], "rev-vdW-DF2": [0.4, 2.9, 4.6, 5.8], "optB88-vdW": [0.4, 2.8, 4.5, 5.7], "HSE06-D3(BJ)": [1.9, 4.0, 5.5, 6.6], "ωB97M-V": [0.4, 2.9, 4.5, 5.8], "spread": [1.5, 1.2, 1.0, 0.9]}}]}, "notes_on_the_results": {"doubts": ["The layer is crowded, in that its weakest molecule gains 0.7 eV less than a lone one in r²SCAN+rVV10. Any one molecule's loss can relieve that, so a fast loss may only thin the layer."]}, "run_times": ["r²SCAN+rVV10 relaxation, with the learned potential PET-MAD choosing the steps, 2 runs (144 to 159 atoms): 41 to 215 s each on 16 vCPUs (AMD EPYC).", "r²SCAN+rVV10 single point, with a search for lower electronic states, 6 runs (144 to 159 atoms): 49 to 229 s each on 16 vCPUs (AMD EPYC).", "search for the step's paths with the learned potential PET-MAD and D3(BJ) (159 atoms): 2,539 s on 32 vCPUs (AMD EPYC).", "r²SCAN+rVV10 search for saddles and their ends in the DFT code, with the learned potential PET-MAD choosing the steps (159 atoms): 702 s on 16 vCPUs (AMD EPYC).", "r²SCAN+rVV10 relaxation of a molecule in the DFT code, with the learned potential PET-MAD choosing the steps (15 atoms): 43 s on 8 vCPUs (AMD EPYC).", "r²SCAN+rVV10 single point of a molecule in the DFT code, with a search for lower electronic states (15 atoms): 43 s on 8 vCPUs (AMD EPYC).", "rev-vdW-DF2 single point of a molecule in the DFT code, with a search for lower electronic states (15 atoms): 34 s on 8 vCPUs (AMD EPYC).", "optB88-vdW single point of a molecule in the DFT code, with a search for lower electronic states (15 atoms): 33 s on 8 vCPUs (AMD EPYC).", "HSE06-D3(BJ) single point of a molecule in the DFT code, with a search for lower electronic states (15 atoms): 43 s on 8 vCPUs (AMD EPYC).", "ωB97M-V single point of a molecule in the DFT code, with a search for lower electronic states (15 atoms): 107 s on 8 vCPUs (AMD EPYC).", "rev-vdW-DF2 single point, with a search for lower electronic states (159 atoms): 48 s on 16 vCPUs (AMD EPYC).", "optB88-vdW single point, with a search for lower electronic states (159 atoms): 60 s on 16 vCPUs (AMD EPYC).", "HSE06-D3(BJ) single point, with a search for lower electronic states (159 atoms): 16 s on one H100.", "ωB97M-V single point, with a search for lower electronic states (159 atoms): 26 s on one H200.", "rev-vdW-DF2 single points on 3 structures in the DFT code, with a search for lower electronic states (159 atoms): 170 s on 16 vCPUs (Intel Xeon).", "optB88-vdW single points on 3 structures in the DFT code, with a search for lower electronic states (159 atoms): 161 s on 16 vCPUs (AMD EPYC).", "HSE06-D3(BJ) single points on 3 structures in the DFT code, with a search for lower electronic states (159 atoms): 43 s on one H100.", "ωB97M-V single points on 3 structures in the DFT code, with a search for lower electronic states (159 atoms): 69 s on one H100.", "r²SCAN+rVV10 force constants by finite differences in the DFT code, 9 runs (144 to 159 atoms): 71 to 693 s each on 16 vCPUs (AMD EPYC).", "r²SCAN+rVV10 force constants by finite differences in the DFT code (15 atoms): 634 s on 8 vCPUs (AMD EPYC)."]}